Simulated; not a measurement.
{"formula": "Al4(P2S6)3", "space_group": "C2", "property": "second-order optical susceptibility", "method": {"name": "r²SCAN perturbation theory to third order, for the electrons at low frequency with the ions held, on the structure from r²SCAN+rVV10", "program": "The DFT code, with our own scripts for the figures over directions", "known_error": "In our tests on 17 crystals with gaps over 1.5 eV in r²SCAN, a main entry was typically 15% from the one measured with infrared light and at worst 3 times it, in NaNO₂, and small entries were far rougher."}, "notes": ["The response has local fields but no excitons, and keeps r²SCAN's own gap, which is about 2.6 eV on its k-mesh, though a mesh can miss the band edges.", "d is half of χ⁽²⁾, in Voigt's notation with x along a, y along b and z normal to both. Symmetry, and Kleinman's at low frequency, gives the entries that aren't listed, and all change sign in the inverted crystal.", "A powder's d is Kurtz and Perry's root mean square over orientations, which ignores phase matching. The largest d is a size, without its sign.", "A direction in square brackets is a lattice vector's.", "The remaining notes are on the crystal's structure and ground state.", "The gap in r²SCAN+rVV10 is typically 20 to 30% too narrow, by our tests."], "structure": {"cell": {"a": 17.579, "b": 10.152, "c": 6.72, "beta": 106.93}, "sites": [["Al", "2a", 0, 0, 0], ["Al", "2a", 0, 0.3489, 0], ["Al", "4c", 0.1741, 0.5222, 0.0011], ["P", "4c", 0.015, 0.6827, 0.1686], ["P", "4c", 0.1462, 0.1757, 0.8327], ["P", "4c", 0.1881, 0.1874, 0.1693], ["S", "4c", 0.08, 0.8466, 0.2535], ["S", "4c", 0.0773, 0.0158, 0.7556], ["S", "4c", 0.0784, 0.1773, 0.2327], ["S", "4c", 0.0853, 0.5127, 0.2326], ["S", "4c", 0.087, 0.6712, 0.7557], ["S", "4c", 0.0859, 0.3555, 0.7675], ["S", "4c", 0.246, 0.3584, 0.2469], ["S", "4c", 0.2467, 0.1782, 0.7478], ["S", "4c", 0.2485, 0.5214, 0.7483]], "relaxed_in": "r²SCAN+rVV10", "starting_structure": "a calculated one from the Materials Project"}, "values": {"powder_d_pm_per_V": 3.49, "largest_d_with_pump_and_harmonic_polarised_alike_pm_per_V": 5.1, "light_polarised_for_that_d": "along [110]", "d_pm_per_V": {"d16": -5.07, "d22": 4.83, "d23": -0.64, "d14": -0.16}, "refractive_indices_for_light_polarised": {"at θ = 1° from z and φ = 0° from x": 2.036, "along a": 2.544, "along b": 2.545}, "miller_ratio_pm_per_V": 0.034}, "ground_state": {"method": "r²SCAN+rVV10", "program": "dft", "energy_above_hull_meV_per_atom": 0, "magnetic_order": "none"}, "notes_on_the_results": {"notes": ["Miller's ratio is the powder's d over the cube of the mean linear susceptibility. The run bounds its own numerical error at 0.01 pm/V in an entry of d."]}, "run_times": {"this_property": ["r²SCAN DFPT Raman tensors and χ⁽²⁾ with their ground state (28 atoms, 36 k-points, further k-points of its own for the field's response): 4.7 min on 16 vCPUs (AMD EPYC)."]}}